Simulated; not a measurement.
{"formula": "Ba(XeF2)5(AsF6)2", "space_group": "Fmmm", "property": "band gap", "method": {"name": "HSE06, without phonons or spin–orbit coupling, but for the values that name the coupling", "program": "dft", "known_error": "In our tests on ten ionic halides to which it gave 4 to 6 eV, HSE06 was 1.1 to 2.6 eV narrower than the measured band gap."}, "notes": ["The change that spin–orbit coupling makes to the gap is from HSE06 made self-consistent with it.", "Coordinates of k are in the reciprocal axes of the conventional cell."], "structure": {"cell": {"a": 11.845, "b": 13.784, "c": 13.551}, "sites": [["Ba", "4a", 0, 0, 0], ["As", "8d", 0.25, 0, 0.25], ["Xe", "4b", 0, 0, 0.5], ["Xe", "8c", 0, 0.25, 0.25], ["Xe", "8e", 0.25, 0.25, 0], ["F", "8h", 0, 0.3543, 0], ["F", "16m", 0, 0.1772, 0.1209], ["F", "16n", 0.1295, 0, 0.1749], ["F", "16o", 0.189, 0.1139, 0], ["F", "32p", 0.1889, 0.0892, 0.3228]], "relaxed_in": "r²SCAN", "starting_structure": "a measured one from the Crystallography Open Database"}, "values": {"band_gap_eV": 4.62, "gap_type": "indirect", "valence_top_at": "Γ", "conduction_bottom_at": "zone-boundary point k = (0, 1, 0)", "least_direct_gap_eV": 4.8, "least_direct_gap_at": "zone-boundary point k = (0, 0, 1)", "band_gap_with_spin_orbit_eV": 4.51, "least_direct_gap_with_spin_orbit_eV": 4.66}, "ground_state": {"method": "r²SCAN", "program": "dft", "energy_above_hull_meV_per_atom": 0, "band_gap_eV": 3.34, "band_gap_with_spin_orbit_eV": 3.25, "magnetic_order": "none"}, "run_times": {"this_property": ["HSE06 single point with band energies (30 atoms, 16 k-points, bands at 3 k-points): 63 s on 16 vCPUs (AMD EPYC).", "HSE06 single point (30 atoms, 2×2×2 k-mesh): 18 s on 16 vCPUs (AMD EPYC).", "HSE06+SOC single point (30 atoms, 2×2×2 k-mesh): 55 s on 32 vCPUs (AMD EPYC).", "Together these used 51 vCPU-minutes."]}}